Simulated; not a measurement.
{"formula": "RbLiNpSe3", "space_group": "Cmcm", "property": "band gap", "method": {"name": "HSE06, without phonons or spin–orbit coupling", "program": "dft", "known_error": "We have no test on such magnets, and in our tests on four magnetic dioxides of actinides HSE06 missed the measured gap by 0.3 eV on average."}, "notes": ["Whether the gap is direct is judged in the zone of the magnetic cell, which is twice as large as the crystal's primitive cell and folds its bands.", "Spin–orbit coupling, which is left out, splits a partly filled f shell, and may change this gap markedly.", "The remaining notes are on the crystal's structure and ground state.", "A partly filled 5f shell has several states in r²SCAN, and a calculation can end in one that is up to 0.1 eV per atom above the lowest, with another gap and another ranking of the magnetic orders.", "The ground state's moments on neptunium are the spins alone, without the orbital moments that spin–orbit coupling brings. The real moments on neptunium, and their order, may be quite different, or they may vanish.", "r²SCAN puts the filled 5f levels of neptunium too high and the empty ones too low, so the real gap may be much wider than r²SCAN's.", "r²SCAN+rVV10 can choose the wrong magnetic order, or give one to a crystal that really has none."], "caution": "Some of these results are doubtful; see the notes after them.", "values": {"band_gap_eV": 1.98, "gap_type": "direct", "least_direct_gap_eV": 1.98, "band_gap_with_spin_orbit_eV": null}, "structure": {"cell": {"a": 4.231, "b": 14.527, "c": 10.908}, "sites": [["Rb", "4c", 0, 0.2592, 0.25], ["Li", "4c", 0, 0.5392, 0.25], ["Np", "4a", 0, 0, 0], ["Se", "4c", 0, 0.9458, 0.25], ["Se", "8f", 0, 0.3754, 0.5502]], "relaxed_in": "r²SCAN+rVV10", "starting_structure": "a calculated one from the Open Quantum Materials Database"}, "ground_state": {"method": "r²SCAN+rVV10", "program": "dft", "energy_above_hull_meV_per_atom": 0, "band_gap_eV": 0.85, "band_gap_with_spin_orbit_eV": 0.71, "magnetic_order": "antiferromagnetic", "kind_of_order_is_decided_in_this_method": false}, "notes_on_the_results": {"notes": ["HSE06's state is the lower of two that were found with the d or f orbitals filled differently, by 17 meV per atom.", "HSE06 with spin–orbit coupling isn't set up here for magnets. The change that the coupling makes in r²SCAN+rVV10 would leave a gap of 1.84 eV, but what it does to this partly filled shell there needn't hold in HSE06.", "The remaining notes are on the crystal's structure and ground state.", "The magnetic order is undecided, since the lowest states are too close to rank with confidence.", "The ground state's band edges weren't searched for again with spin–orbit coupling, so its gap with that may be too wide.", "A run with spin–orbit coupling can settle in several states, so it was started both afresh and from the saved density of a run without the coupling. The start from the density gives the values with the coupling, since it ended 104 meV per Np atom below the fresh start, which had a gap of 0.56 eV. These starts can't rule out a still lower state. Each run that read the density was on the DFT code, and its time includes a repeat of the run that saved it."]}, "run_times": {"this_property": ["HSE06 single point with band energies, 2 runs (24 atoms, 12 k-points, bands at 5 k-points, spin-polarised): 21 to 59 min each on 32 vCPUs (Intel Xeon).", "PBEsol+U single point, 2 runs (24 atoms, 6 k-points, spin-polarised): 48 s to 14 min each on 4 vCPUs (Intel Xeon).", "PBEsol+U search for the lowest filling of the orbitals (24 atoms, 6 k-points, spin-polarised, light settings): 14 min on 4 vCPUs (Intel Xeon).", "Together these used 45 vCPU-hours."]}}